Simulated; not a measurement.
{"formula": "LaNiRhIn", "space_group": "Pmma", "property": "relaxed structure and formation energy", "method": {"name": "r²SCAN", "program": "dft", "known_error": "On alloys and other crystals with few anions or none in our tests, it missed measured formation enthalpies by 0.05 eV per atom and volumes by 1.5% on average. Its competing phases and elements may have used any of our builds. Put on one zero, their energies agreed within 0.13 meV per atom in nine of ten, but about one magnetic run in fifty ended in another state."}, "notes": ["A learned potential took the relaxation's first steps, and DFT finished it. No distortion of lower symmetry was looked for, except any that an order of spins or orbitals brings, so the crystal may be unstable against one.", "The hull is built from a list of measured and predicted phases of these elements, in the same method. Most of those were relaxed by a learned potential and then loosely by DFT, which in a few left the potential's cell as it was.", "In our tests the cohesive energies of 22 transition metals missed by 0.4 eV per atom on average, and a compound carries its elements' errors in proportion.", "The states at the Fermi level are averaged over about 0.1 eV.", "Our list of phases has no other structure of this formula, so none was compared."], "values": {"formation_energy_eV_per_atom": -0.591, "energy_above_hull_meV_per_atom": 32, "cohesive_energy_eV_per_atom": 4.7, "band_gap_eV": 0.0, "states_at_fermi_level_per_eV_per_atom": 0.67, "unenhanced_sommerfeld_coefficient_mJ_per_K2_per_mol_of_atoms": 1.57, "density_g_per_cm3": 8.48, "volume_Å3_per_atom": 20.33, "magnetic_order": "none", "dimensions_of_bonding": 3, "is_polar": false, "nearest_neighbours_Å": {"Ni–In": 2.6, "Ni–Rh": 2.64, "La–Ni": 2.74}, "neighbours": {"La": "3 Ni (1 at 2.74 and 2 at 2.91 Å), 4 Rh at 3.10 Å and 6 In (2 at 3.49 and 4 at 3.50 Å)", "Ni": "2 In at 2.60 Å, 4 Rh at 2.64 Å and 3 La (1 at 2.74 and 2 at 2.91 Å)", "Rh": "4 Ni at 2.64 Å, 2 Rh at 2.75 Å, 2 In at 2.83 Å and 4 La at 3.10 Å", "In": "2 Ni at 2.60 Å, 2 Rh at 2.83 Å, 6 La (2 at 3.49 and 4 at 3.50 Å) and 2 In at 3.52 Å"}, "shortest_distances_of_other_pairs_Å": {"Ni–Ni": 3.28}, "lowest_mixture_of_other_formulas": [{"formula": "LaRhIn", "space_group": "Pnma", "share_of_atoms": 0.375, "formation_energy_eV_per_atom": -0.824, "structure_is_by_analogy": true}, {"formula": "LaNi5", "space_group": "P6/mmm", "share_of_atoms": 0.3, "formation_energy_eV_per_atom": -0.235, "structure_is_from": "the Materials Project"}, {"formula": "La2Rh4In3", "space_group": "Cmce", "share_of_atoms": 0.225, "formation_energy_eV_per_atom": -0.739, "structure_is_from": "OQMD"}, {"formula": "LaRhIn2", "space_group": "Cmcm", "share_of_atoms": 0.1, "formation_energy_eV_per_atom": -0.772, "structure_is_from": "the Materials Project"}], "energy_above_that_mixture_meV_per_atom": 32}, "structure": {"cell": {"a": 5.508, "b": 4.145, "c": 7.124}, "sites": [["La", "2e", 0.25, 0, 0.2589], ["Ni", "2e", 0.25, 0, 0.8747], ["Rh", "2b", 0, 0.5, 0], ["In", "2f", 0.25, 0.5, 0.6534]], "relaxed_in": "r²SCAN", "before_relaxation": {"source": "a calculated one, made by putting other elements into a structure from the Materials Project or the Crystallography Open Database and relaxing it with the learned potential PET-OMat", "space_group": "Pmma", "cell": {"a": 5.525, "b": 4.165, "c": 7.178}, "sites": [["La", "2e", 0.25, 0, 0.2582], ["Ni", "2e", 0.25, 0, 0.8738], ["Rh", "2b", 0, 0.5, 0], ["In", "2f", 0.25, 0.5, 0.6516]]}}, "notes_on_the_results": {"notes": ["The formation energy is relative to double hcp La, ferromagnetic fcc Ni, fcc Rh and tetragonal In.", "No lower state came from starting with parallel or opposed spins."]}, "run_times": {"relaxation_and_ground_state": ["The learned potential PET-OMat, first guess at the structure, which DFT may not use (8 atoms): 9 s on 4 vCPUs (AMD EPYC).", "r²SCAN single point, 9 runs (8 atoms): from 11 s (200 k-points, light settings) to 29 s (200 k-points, spin-polarised, light settings) on 4 vCPUs (AMD EPYC), summing to 2.7 min.", "r²SCAN single point, 4 runs (16 atoms, spin-polarised, light settings): from 13 s to 16 s (both of those: 120 k-points) on 16 vCPUs (AMD EPYC), summing to 57 s.", "r²SCAN relaxation, 2 runs (8 atoms): 14 s (540 k-points, 4 steps) and 15 s (224 k-points, 5 steps) on 16 vCPUs (AMD EPYC).", "r²SCAN single point with band energies (8 atoms, 280 k-points, bands at 250 k-points): 12 s on 16 vCPUs (AMD EPYC).", "Together these used 38 vCPU-minutes."]}}